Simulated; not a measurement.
{"formula": "Ba3(BO3)2", "space_group": "C2/m", "property": "relaxed structure and formation energy", "method": {"name": "r²SCAN", "program": "dft", "known_error": "On oxides and halides in our tests, it missed measured formation enthalpies by 0.07 eV per atom and volumes by 1% on average. Its competing phases and elements may have used any of our builds. Put on one zero, their energies agreed within 0.13 meV per atom in nine of ten, but about one magnetic run in fifty ended in another state."}, "notes": ["A learned potential took the relaxation's first steps, and DFT finished it. No distortion of lower symmetry was looked for, except any that an order of spins or orbitals brings, so the crystal may be unstable against one.", "The hull is built from a list of measured and predicted phases of these elements, in the same method. Most of those were relaxed by a learned potential and then loosely by DFT, which in a few left the potential's cell as it was.", "A label such as Ba1 counts that element's sites, in the structure's order.", "The formation energy is relative to bcc Ba, α-rhombohedral B and O₂ molecules.", "The gap in r²SCAN is typically 20 to 30% too narrow, by our tests."], "structure": {"cell": {"a": 9.878, "b": 5.462, "c": 7.24, "beta": 117.85}, "sites": [["Ba", "2a", 0, 0, 0], ["Ba", "4i", 0.1989, 0, 0.6708], ["B", "4i", 0.4614, 0, 0.2697], ["O", "4i", 0.3037, 0, 0.1667], ["O", "8j", 0.0433, 0.2816, 0.317]], "relaxed_in": "r²SCAN", "before_relaxation": {"source": "a calculated one from the Alexandria database", "space_group": "C2/m", "cell": {"a": 9.974, "b": 5.486, "c": 7.521, "beta": 117.29}, "sites": [["Ba", "2a", 0, 0, 0], ["Ba", "4i", 0.1974, 0, 0.6533], ["B", "4i", 0.4565, 0, 0.2727], ["O", "4i", 0.3006, 0, 0.1915], ["O", "8j", 0.0375, 0.2807, 0.3106]]}}, "values": {"formation_energy_eV_per_atom": -2.995, "energy_above_hull_meV_per_atom": 32, "cohesive_energy_eV_per_atom": 6.23, "band_gap_eV": 3.51, "gap_is_direct": true, "least_direct_gap_eV": 3.51, "density_g_per_cm3": 5.09, "volume_Å3_per_atom": 15.7, "magnetic_order": "none", "dimensions_of_bonding": 3, "is_polar": false, "nearest_neighbours_Å": {"B–O": 1.38, "Ba–O": 2.63}, "neighbours": {"Ba1": "6 O (4 at 2.63 and 2 at 2.66 Å) [BaO₆ octahedron, angles 72 to 108°]", "Ba2": "9 O at 2.76 to 3.24 Å", "B": "3 O (1 at 1.38 and 2 at 1.39 Å)", "O1": "1 B at 1.38 Å and 4 Ba (1 at 2.66, 2 at 2.98 and 1 at 3.24 Å)", "O2": "1 B at 1.39 Å and 4 Ba at 2.63 to 2.88 Å"}, "shortest_distances_of_other_pairs_Å": {"Ba–B": 3.18, "Ba–Ba": 3.53}, "lowest_mixture_of_other_formulas": [{"formula": "Ba2B2O5", "space_group": "P2_1/c", "share_of_atoms": 0.818, "formation_energy_eV_per_atom": -2.974, "structure_is_from": "the Materials Project"}, {"formula": "BaO", "space_group": "Fm-3m", "share_of_atoms": 0.182, "formation_energy_eV_per_atom": -2.759, "structure_is_from": "the Materials Project"}], "energy_above_that_mixture_meV_per_atom": -60}, "notes_on_the_results": {"notes": ["Through its 6 O, Ba1 shares faces with 2 Ba, edges with 6 Ba, and corners with 6 B. Through its 9 O, Ba2 shares faces with 2 Ba, edges with 7 Ba and 3 B, and corners with 6 Ba and 3 B. Through its 3 O, B shares edges with 3 Ba, and corners with 6 Ba.", "The crystal lies 32 meV per atom above another structure of this formula, one from our own calculations in space group C2/c. That structure has a formation energy of −3.026 eV per atom and 16.3 Å³ per atom, and is listed with 22 atoms in its primitive cell. On its own mesh of k-points, that structure's gap is 4.5 eV in r²SCAN.", "No moments survive from a start with parallel spins.", "The band gap is direct, at Γ."]}, "run_times": {"relaxation_and_ground_state": ["The learned potential PET-MAD, first guess at the structure, which DFT may not use (11 atoms): 13 s on 4 vCPUs (AMD EPYC).", "r²SCAN single point, 2 runs (11 atoms): 11 s (60 k-points, spin-polarised) and 15 s (240 k-points) on 4 vCPUs (AMD EPYC).", "r²SCAN relaxation (11 atoms, 60 k-points, 7 steps): 16 s on 4 vCPUs (AMD EPYC).", "r²SCAN single point with band energies (11 atoms, 60 k-points, bands at 106 k-points): 6 s on 16 vCPUs (AMD EPYC).", "r²SCAN single point with band energies (11 atoms, 60 k-points, bands at 5 k-points): 7 s on 4 vCPUs (AMD EPYC).", "Together these used 5.7 vCPU-minutes."]}}